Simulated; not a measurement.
{"formula": "ZrGeTe4", "space_group": "Cmc2_1", "property": "point defect", "of": {"defect": "Sb on Te's site", "site": ["Te", "4a", 0, 0.4815, 0.4698]}, "method": {"name": "HSE06 supercell at one k-point, with the atoms held where r²SCAN+rVV10 left them after a search in PBEsol, and corrected for its size", "program": "VASP 6.6.1, with our DFT code for the band gap and the permittivities, our DFT code for the step to the valence-band top, and pydefect 0.10.1 for the correction", "known_error": "Only two deep acceptors' levels were checked, which were 0.06 and 0.13 eV deeper than measured. Any check of this hybrid's levels against measurement, here or in the notes, used r²SCAN's step from the supercell's highest filled level to the valence-band top. None was repeated with the hybrid's own step, which is used here. That step is calculated in our DFT code, and is taken to be the same in VASP."}, "notes": ["Charges from +1 to −3 were calculated, in a supercell of 48 atoms whose images lie 10.1 Å apart. There, at one mean-value k-point, away from Γ, VASP relaxed 17 defect structures with PBEsol, and then, with r²SCAN+rVV10, the best at each charge that the defect held. A relaxation stops, often at its first step in the second functional, once it is predicted to gain under 4 meV more in the first or 8 meV in the second, and that gain is counted. One that runs out of steps may have up to 50 meV left. The size correction (after Kumagai and Oba) uses a static permittivity of 11 to 21 by axis. Of three sites it is on the one that is lowest at a charge of −1, by 0.24 and 0.54 eV in PBEsol. Its other charges were started only there, and on another site its levels may differ. Of the four sites that Te has, only three were calculated.", "Only the nearest neighbours are listed, so longer bonds may be left out."], "caution": "Some of these results are doubtful; see the notes after them.", "values": {"host_band_gap_eV": 0.75, "stable_charges": [0, -1], "transition_levels": [{"charges": "0/-1", "above_valence_band_eV": null, "below_conduction_band_eV": null}]}, "structure": {"cell": {"a": 4.007, "b": 16.194, "c": 11.078}, "sites": [["Zr", "4a", 0, 0.1529, 0], ["Ge", "4a", 0, 0.2716, 0.1911], ["Te", "4a", 0, 0.1208, 0.7264], ["Te", "4a", 0, 0.2217, 0.4233], ["Te", "4a", 0, 0.3994, 0.6859], ["Te", "4a", 0, 0.4815, 0.4698]], "relaxed_in": "r²SCAN+rVV10", "starting_structure": "a measured one from the Crystallography Open Database"}, "ground_state": {"method": "r²SCAN+rVV10", "program": "our DFT code", "energy_above_hull_meV_per_atom": 0, "magnetic_order": "none"}, "notes_on_the_results": {"notes": ["VASP then ran HSE06 on three of the defect's structures and on the perfect cell, with the atoms held. Those are the states that were stable in r²SCAN or might become so, and the hybrid hasn't tested any other charge. The valence-band top is the perfect cell's highest level, moved by HSE06's own step from its k-point to the true top, and the gap of 0.7 eV is HSE06's by our DFT code. These values leave out spin–orbit coupling, which narrows the ground state's gap by 0.09 eV. The step from the perfect cell's highest filled level to the valence-band top is 0.35 eV, by two HSE06 runs in our DFT code on r²SCAN+rVV10's structures: the perfect supercell at its one k-point, and the crystal's own cell on a k-mesh. Having only one k-point shifts that level, usually downwards through the exact exchange, and counting the step from it cancels that error.", "A carrier is widely spread in the hybrid. In so small a cell its exchange with itself and the size correction then make its level too deep, so that isn't settled. In our tests such acceptors came out 0.15 to 0.35 eV deeper than measured.", "As the Fermi level rises through the gap, the defect's charge goes from 0 to −1. (0/−1) isn't settled, and came out 0.12 eV above the valence-band top and 0.62 eV below the conduction-band bottom. No positive state was found to be stable in the gap (though the crossing (+1/0) lies only 0.17 eV inside the valence band).", "Counting from the valence-band top, the study from r²SCAN+rVV10's energies, in the same gap, has (0/−1) at 0.07 eV.", "At a charge of −1, it has 1 Te at 2.79 Å and 2 Zr at 2.98 Å, where Te had 1 Te at 2.74 Å and 2 Zr at 2.98 Å. At a charge of 0, with one unpaired electron, it has 1 Te at 2.79 Å and 2 Zr at 3.02 Å, where Te had 1 Te at 2.74 Å and 2 Zr at 2.98 Å.", "At a charge of 0 a carrier has a wide orbital, which in so small a cell gains up to 0.09 eV too much by exchange with itself, so it may be bound that much less.", "The remaining notes are on the crystal's structure and ground state.", "In r²SCAN+rVV10, a gap as narrow as this crystal's is often half the real one, or less."]}, "run_times": {"this_property": ["Our DFT code, r²SCAN single point, 2 runs (12 atoms): 9 s (24 k-points) and 18 s (120 k-points) on 4 vCPUs (AMD EPYC).", "Our DFT code, r²SCAN single point with band energies (12 atoms, 81 k-points, bands at 100 k-points): 24 s on 16 vCPUs (AMD EPYC).", "Our DFT code, r²SCAN single point with band energies (12 atoms, 81 k-points, bands at 18 k-points): 30 s on 4 vCPUs (AMD EPYC).", "Our DFT code, HSE06 single point with band energies (12 atoms, 81 k-points, bands at 4 k-points): 2.9 min on 32 vCPUs (AMD EPYC).", "Our DFT code, r²SCAN single point with band energies (12 atoms, 81 k-points, bands at 4 k-points): 23 s on 4 vCPUs (AMD EPYC).", "Our DFT code, r²SCAN DFPT Γ-point phonons, permittivity and Born charges with their ground state (12 atoms, 120 k-points, further k-points of its own for the field's response): 3.2 min on 16 vCPUs (AMD EPYC).", "pydefect, finite-size charge corrections, 19 runs: 2 to 3 s each on 4 vCPUs, summing to 39 s.", "Our DFT code, HSE06 single point of the perfect supercell for the step to the valence-band top (48 atoms, 1 k-point): 12 s on 16 vCPUs (Intel Xeon).", "Our DFT code, HSE06 single point with band edges for the step to the valence-band top (12 atoms, 63 k-points): 20 s on 16 vCPUs (Intel Xeon).", "Its runs, timed or not, include those on the perfect crystal, and the semilocal search for the defect's structures."]}}